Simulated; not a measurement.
{"material": "amorphous SiO₂/largely crystalline HfO₂ with an oxide layer of 75% Rb and 25% Ge", "family": "dipole layers between amorphous silica and largely crystalline hafnia", "design": {"dopant": "Rb", "codopant": "Ge", "share": 25}, "added_cations_1e14_per_cm2": {"Ge": 1.81, "Rb": 5.44}, "method": "Learned potentials made this structure. NEP89 quenched the two films, and PET-MAD relaxed them, and then, with every mass set to 25 u, melted the middle of the stack at 5000 K, held it at 3200 K for 4.5 ps, cooled it to 1400 K in 9 ps and then to 100 K, and relaxed it. r²SCAN at 500 eV (PAW, Γ point, dipole correction) then relaxed it for up to 12 steps, towards 0.12 eV/Å. Atoms tagged 0 stayed where the potentials put them, and those tagged 2 moved as one body. The undoped stacks' and crystalline oxides' values were calculated beforehand in the DFT code, with the same PAW files. A threshold shift is the vacuum step of a blank, which is the same stack with a layer of HfO₂, less this stack's.", "check_against_measurements": "This method missed its check: for six elements, differences between mean shifts were 0.32 V off, where 0.25 was allowed and predicting no change gives 0.44. That supports a large change's direction, and not its size. The other quantities are unchecked. No measured shift was compared for Ge. No measured shift was compared for Rb.", "limits": "There is no silicon channel, gate metal or fixed charge, and the layer was put at the interface by hand. The potentials have no explicit long-range electrostatics. PET-MAD's energies favour large dipoles more than r²SCAN's do, so it probably exaggerates differences between layers. The slab's free faces can set its gap. The melt's height is fixed by an assumed volume for each oxide, which the added thickness mostly repeats.", "note": "This is one small glass. Its step scatters from glass to glass by 0.6 to 1.2 V, depending on the layer, so only the mean of many is a prediction. A state's shares are as the DFT code divides it among the atoms, and another division would give other shares.", "zero_of_the_shifts": "The blank only adds HfO₂ to HfO₂, which should shift nothing, yet its vacuum step lies 0.26 ± 0.05 V from that of the stack with no layer, for an unknown cause. So the zero of these shifts is unsure by about that much, and those from the blank were mostly more negative than the measured ones.", "threshold_shift_of_all_cells_V": {"mean": -1.638, "standard_error": 0.102, "cells": 123, "mean_from_the_stack_with_no_layer": -1.373}, "r2SCAN": {"vacuum_step_hafnia_less_silica_eV": 1.757, "slab_gap_eV": 2.448, "highest_filled_state_shares": {"O": 0.95, "Si": 0.0, "Hf": 0.04, "Rb": 0.0, "Ge": 0.0}, "lowest_empty_state_shares": {"O": 0.68, "Si": 0.26, "Hf": 0.0, "Rb": 0.05, "Ge": 0.01}, "threshold_shift_V": -2.525, "largest_force_left_eV_per_angstrom": 0.052, "dopants": {"Ge": {"effective_coordination_number": 4.18, "oxygen_bond_angstrom": 1.777, "share_of_its_oxygens_on_Si": 0.44, "share_of_its_oxygens_on_Hf": 0.44}, "Rb": {"effective_coordination_number": 5.37, "oxygen_bond_angstrom": 2.861, "share_of_its_oxygens_on_Si": 0.55, "share_of_its_oxygens_on_Hf": 0.45}}, "Si_O_Si_bridges": 45, "oxygens_on_one_Si": 6, "O_O_bonds": 0}, "structure_from_the_learned_potentials": {"cell_angstrom": [10.5, 10.5, 29.0], "elements": "O Si Si O O Si Si O O Si O O O O O O Si Si O O O O O Si O O O O O Si O O Si Si Si O O O O O Si O Si O O Si O Si O O O O O O Si Si Si O Si O Si O O O O O Si Si Si O O O O O Hf O O O O O Hf O Hf O Hf O O O O Hf O O O O O Hf O Hf Hf O Hf O O Hf Hf O O O O Hf O O Hf O O Hf Hf O Hf Hf O Hf Hf O O O Hf O O O O Hf O Hf O O Hf Hf O O O O O O O Rb O O Rb O Rb O O O Ge Ge Rb Rb Rb", "tags": "100010010110110111110011000011111010011100101100100110011100101100100111222212212121221211222221122221211212112212211212111111212112211222111111111111111111111", "positions_angstrom": [[1.446, 3.452, 10.604], [0.858, 0.258, 6.418], [0.683, 7.931, 6.07], [0.767, 7.976, 7.7], [7.27, 2.567, 12.808], [5.648, 7.048, 6.325], [1.409, 3.101, 6.483], [5.137, 6.542, 12.895], [6.904, 7.275, 5.272], [3.36, 1.289, 11.658], [0.402, 8.732, 11.954], [8.52, 2.298, 7.946], [4.981, 1.405, 11.809], [7.236, 0.064, 11.933], [2.857, 6.079, 7.79], [2.648, 10.352, 11.971], [1.938, 4.73, 11.506], [6.592, 1.54, 11.736], [9.986, 6.532, 10.851], [2.041, 8.87, 9.901], [10.346, 3.455, 6.225], [1.143, 9.414, 5.536], [2.636, 2.259, 12.702], [9.741, 8.149, 10.919], [4.306, 6.373, 5.669], [8.108, 4.556, 6.724], [7.948, 8.412, 7.357], [8.141, 2.042, 5.472], [8.18, 8.331, 11.313], [7.975, 2.907, 9.338], [8.315, 5.089, 12.074], [2.004, 5.87, 10.308], [4.791, 5.537, 11.678], [8.178, 8.204, 5.736], [6.849, 9.253, 11.016], [1.36, 10.481, 7.941], [1.685, 6.778, 5.542], [3.047, 1.576, 10.068], [6.619, 9.458, 9.41], [2.876, 7.818, 12.296], [8.206, 0.493, 6.026], [6.148, 6.028, 7.473], [7.145, 4.239, 12.894], [6.993, 0.261, 7.121], [1.153, 4.522, 12.914], [2.011, 8.921, 11.527], [1.627, 2.932, 8.07], [8.802, 3.104, 6.549], [9.987, 9.13, 9.618], [5.395, 8.51, 7.054], [6.852, 3.969, 8.975], [9.178, 3.779, 10.077], [4.586, 6.193, 10.167], [9.749, 0.4, 6.54], [2.838, 5.842, 6.196], [2.458, 2.945, 9.434], [8.884, 5.348, 10.554], [5.43, 8.773, 11.562], [6.639, 9.308, 7.789], [1.596, 1.596, 5.85], [1.487, 2.974, 13.668], [2.412, 4.269, 5.91], [3.461, 4.707, 12.031], [7.265, 1.846, 10.282], [9.667, 7.594, 5.547], [8.064, 9.692, 5.031], [3.295, 5.644, 9.297], [0.899, 9.18, 8.791], [7.376, 5.182, 8.041], [8.202, 6.006, 9.201], [0.67, 1.659, 16.682], [3.623, 4.039, 9.21], [4.622, 6.574, 22.158], [4.292, 8.323, 23.968], [3.144, 10.074, 23.542], [7.101, 4.824, 23.922], [0.385, 3.14, 18.62], [9.545, 8.327, 23.966], [7.144, 10.077, 21.963], [0.912, 9.919, 18.336], [0.48, 1.324, 22.436], [3.149, 1.42, 19.79], [5.737, 4.823, 22.444], [5.981, 8.154, 20.311], [3.147, 3.073, 23.54], [1.849, 4.829, 23.918], [5.892, 4.87, 20.261], [7.15, 6.568, 21.961], [2.904, 3.386, 17.855], [7.375, 10.187, 19.686], [4.62, 3.074, 22.149], [4.618, 10.077, 22.158], [9.871, 6.577, 22.153], [1.848, 1.324, 23.908], [9.544, 4.829, 23.969], [2.337, 10.083, 19.795], [3.508, 9.686, 18.125], [8.4, 6.574, 23.546], [5.735, 1.326, 22.447], [9.542, 1.32, 23.964], [8.398, 3.075, 23.551], [8.469, 4.751, 19.78], [1.894, 3.078, 21.956], [2.036, 3.064, 19.86], [6.812, 4.956, 16.599], [7.15, 3.074, 21.964], [3.211, 4.74, 20.028], [9.87, 3.078, 22.16], [6.29, 3.542, 18.061], [10.263, 1.127, 18.498], [9.864, 10.074, 22.148], [7.103, 8.324, 23.914], [10.04, 5.077, 18.342], [1.894, 10.071, 21.955], [1.899, 6.574, 21.956], [7.186, 3.118, 19.856], [7.422, 6.574, 19.805], [4.289, 1.328, 23.968], [4.748, 8.288, 18.697], [3.146, 6.573, 23.544], [0.82, 6.794, 18.312], [4.549, 4.81, 18.474], [2.136, 6.581, 19.86], [4.868, 4.75, 16.424], [0.695, 5.011, 20.27], [8.935, 10.031, 18.196], [0.485, 4.828, 22.441], [4.399, 8.934, 14.456], [1.851, 8.326, 23.913], [0.749, 4.788, 16.604], [0.774, 8.31, 20.374], [8.398, 10.073, 23.544], [7.101, 1.328, 23.923], [10.004, 8.37, 18.815], [3.605, 6.593, 18.268], [4.291, 4.82, 23.963], [0.484, 8.328, 22.438], [5.733, 8.325, 22.444], [6.213, 6.356, 18.071], [6.14, 1.341, 20.314], [6.217, 9.666, 18.234], [8.452, 1.653, 19.304], [8.486, 8.39, 20.154], [3.335, 8.293, 20.209], [0.672, 1.207, 20.296], [2.991, 6.185, 15.358], [8.814, 6.794, 18.213], [2.289, 3.206, 15.06], [4.814, 1.321, 17.292], [5.941, 4.418, 11.814], [2.171, 10.055, 15.685], [8.651, 4.336, 16.958], [7.155, 4.661, 14.437], [0.128, 2.202, 13.719], [1.51, 3.232, 16.709], [4.524, 8.197, 12.97], [8.588, 1.81, 15.408], [10.131, 1.244, 11.342], [9.8, 5.846, 14.548]]}, "structure_after_r2SCAN": {"cell_angstrom": [10.5, 10.5, 29.0], "elements": "O Si Si O O Si Si O O Si O O O O O O Si Si O O O O O Si O O O O O Si O O Si Si Si O O O O O Si O Si O O Si O Si O O O O O O Si Si Si O Si O Si O O O O O Si Si Si O O O O O Hf O O O O O Hf O Hf O Hf O O O O Hf O O O O O Hf O Hf Hf O Hf O O Hf Hf O O O O Hf O O Hf O O Hf Hf O Hf Hf O Hf Hf O O O Hf O O O O Hf O Hf O O Hf Hf O O O O O O O Rb O O Rb O Rb O O O Ge Ge Rb Rb Rb", "tags": "100010010110110111110011000011111010011100101100100110011100101100100111222212212121221211222221122221211212112212211212111111212112211222111111111111111111111", "positions_angstrom": [[1.469, 3.465, 10.563], [0.858, 0.258, 6.418], [0.683, 7.931, 6.07], [0.767, 7.976, 7.7], [7.291, 2.58, 12.739], [5.648, 7.048, 6.325], [1.409, 3.101, 6.483], [5.195, 6.545, 12.832], [6.904, 7.275, 5.272], [3.38, 1.276, 11.604], [0.425, 8.73, 11.927], [8.52, 2.298, 7.946], [5.002, 1.389, 11.753], [7.253, 0.055, 11.906], [2.857, 6.079, 7.79], [2.684, 10.334, 11.912], [1.964, 4.729, 11.486], [6.61, 1.532, 11.704], [10.022, 6.551, 10.779], [2.044, 8.843, 9.881], [10.346, 3.455, 6.225], [1.143, 9.414, 5.536], [2.627, 2.262, 12.59], [9.758, 8.156, 10.9], [4.306, 6.373, 5.669], [8.108, 4.556, 6.724], [7.948, 8.412, 7.357], [8.141, 2.042, 5.472], [8.196, 8.318, 11.29], [7.988, 2.918, 9.336], [8.332, 5.107, 11.987], [2.02, 5.872, 10.286], [4.825, 5.539, 11.636], [8.178, 8.204, 5.736], [6.863, 9.241, 11.007], [1.36, 10.481, 7.941], [1.685, 6.778, 5.542], [3.078, 1.564, 10.005], [6.641, 9.457, 9.395], [2.898, 7.807, 12.289], [8.206, 0.493, 6.026], [6.148, 6.028, 7.473], [7.167, 4.25, 12.811], [6.993, 0.261, 7.121], [1.164, 4.536, 12.867], [2.038, 8.901, 11.512], [1.627, 2.932, 8.07], [8.802, 3.104, 6.549], [9.986, 9.154, 9.604], [5.395, 8.51, 7.054], [6.852, 3.969, 8.975], [9.213, 3.798, 10.01], [4.606, 6.204, 10.124], [9.749, 0.4, 6.54], [2.838, 5.842, 6.196], [2.486, 2.944, 9.417], [8.926, 5.363, 10.501], [5.434, 8.77, 11.51], [6.639, 9.308, 7.789], [1.596, 1.596, 5.85], [1.477, 2.962, 13.59], [2.412, 4.269, 5.91], [3.494, 4.716, 11.986], [7.294, 1.828, 10.247], [9.667, 7.594, 5.547], [8.064, 9.692, 5.031], [3.31, 5.641, 9.29], [0.899, 9.18, 8.791], [7.376, 5.182, 8.041], [8.226, 6.019, 9.154], [0.659, 1.611, 16.446], [3.645, 4.04, 9.171], [4.652, 6.567, 21.918], [4.322, 8.316, 23.729], [3.173, 10.066, 23.303], [7.131, 4.817, 23.683], [0.462, 3.12, 18.345], [9.575, 8.319, 23.726], [7.173, 10.07, 21.723], [0.92, 9.897, 18.109], [0.509, 1.317, 22.196], [3.177, 1.394, 19.538], [5.766, 4.816, 22.204], [6.024, 8.173, 20.065], [3.176, 3.066, 23.3], [1.878, 4.822, 23.679], [5.923, 4.856, 20.027], [7.179, 6.561, 21.721], [2.948, 3.388, 17.642], [7.375, 10.164, 19.444], [4.649, 3.067, 21.91], [4.648, 10.069, 21.918], [9.9, 6.57, 21.913], [1.877, 1.317, 23.669], [9.574, 4.822, 23.729], [2.36, 10.056, 19.567], [3.513, 9.653, 17.876], [8.429, 6.567, 23.306], [5.764, 1.319, 22.208], [9.572, 1.312, 23.724], [8.428, 3.068, 23.311], [8.49, 4.739, 19.528], [1.924, 3.071, 21.717], [2.083, 3.039, 19.647], [6.859, 5.0, 16.483], [7.18, 3.067, 21.725], [3.236, 4.734, 19.82], [9.9, 3.071, 21.921], [6.304, 3.542, 17.839], [10.278, 1.097, 18.276], [9.894, 10.067, 21.908], [7.133, 8.316, 23.675], [10.065, 5.069, 18.126], [1.924, 10.064, 21.716], [1.928, 6.566, 21.716], [7.211, 3.096, 19.634], [7.447, 6.571, 19.604], [4.318, 1.321, 23.729], [4.771, 8.27, 18.464], [3.176, 6.566, 23.304], [0.834, 6.787, 18.051], [4.559, 4.798, 18.272], [2.154, 6.576, 19.627], [4.933, 4.794, 16.194], [0.712, 5.001, 20.001], [8.942, 10.009, 17.954], [0.515, 4.821, 22.202], [4.506, 8.967, 14.408], [1.881, 8.319, 23.673], [0.761, 4.757, 16.363], [0.809, 8.294, 20.122], [8.427, 10.066, 23.305], [7.13, 1.321, 23.684], [10.012, 8.351, 18.581], [3.61, 6.572, 18.035], [4.32, 4.812, 23.724], [0.514, 8.32, 22.198], [5.762, 8.318, 22.204], [6.209, 6.39, 17.893], [6.17, 1.324, 20.053], [6.232, 9.648, 17.982], [8.475, 1.657, 19.036], [8.524, 8.365, 19.92], [3.374, 8.281, 19.976], [0.7, 1.214, 20.054], [2.937, 6.133, 15.279], [8.81, 6.77, 17.945], [2.32, 3.138, 14.939], [4.822, 1.314, 17.071], [5.969, 4.414, 11.714], [2.129, 9.982, 15.576], [8.691, 4.289, 16.721], [7.184, 4.715, 14.315], [0.105, 2.216, 13.558], [1.493, 3.192, 16.58], [4.564, 8.189, 12.948], [8.569, 1.846, 15.336], [10.159, 1.224, 11.279], [9.776, 5.912, 14.51]]}, "run_times": ["melt and quench of 2 cells with the learned potential PET-MAD, 64 runs (159 atoms): 2,054 to 6,371 s each on 4 vCPUs (AMD EPYC, Intel Xeon).", "r²SCAN relaxation, 125 runs (159 atoms): 105 to 773 s each on 16 vCPUs (AMD EPYC, Intel Xeon).", "HSE06 single point, 4 runs (159 atoms): 440 to 1,208 s each on 16 vCPUs (AMD EPYC, Intel Xeon)."]}